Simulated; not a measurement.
{"formula": "Mn5Ge3B", "space_group": "P6_3/mcm", "property": "relaxed structure and formation energy", "method": {"name": "r²SCAN", "program": "dft", "known_error": "On magnetic metals in our tests, it missed measured formation enthalpies by 0.08 eV per atom and volumes by 2% on average. Its competing phases and elements may have used any of our builds. Put on one zero, their energies agreed within 0.13 meV per atom in nine of ten, but about one magnetic run in fifty ended in another state."}, "notes": ["A learned potential took the relaxation's first steps, and DFT finished it. No distortion of lower symmetry was looked for, except any that an order of spins or orbitals brings, so the crystal may be unstable against one.", "The hull is built from a list of measured and predicted phases of these elements, in the same method. Most of those were relaxed by a learned potential and then loosely by DFT, which in a few left the potential's cell as it was.", "In our tests the cohesive energies of 22 transition metals missed by 0.4 eV per atom on average, and a compound carries its elements' errors in proportion.", "The states at the Fermi level are averaged over about 0.1 eV.", "A label such as Mn1 counts that element's sites, in the structure's order.", "Our list of phases has no other structure of this formula, so none was compared.", "r²SCAN can give a metal moments that are too large, or that the real one lacks, and can choose the wrong order."], "values": {"formation_energy_eV_per_atom": -0.182, "energy_above_hull_meV_per_atom": 60, "cohesive_energy_eV_per_atom": 3.96, "band_gap_eV": 0.0, "states_at_fermi_level_per_eV_per_atom": 0.34, "unenhanced_sommerfeld_coefficient_mJ_per_K2_per_mol_of_atoms": 0.79, "density_g_per_cm3": 7.49, "volume_Å3_per_atom": 12.4, "magnetic_order": "ferromagnetic", "kind_of_order_is_decided_in_this_method": true, "net_moment_μB_per_formula_unit": 13.19, "dimensions_of_bonding": 3, "is_polar": false, "nearest_neighbours_Å": {"Mn–B": 2.12, "Mn–Mn": 2.48, "Mn–Ge": 2.52}, "neighbours": {"Mn1": "8 Mn (2 at 2.48 and 6 at 3.07 Å) and 6 Ge at 2.52 Å", "Mn2": "2 B at 2.12 Å (72° apart), 5 Ge (2 at 2.52, 1 at 2.59 and 2 at 2.75 Å) and 10 Mn (2 at 2.97, 4 at 3.02 and 4 at 3.07 Å)", "Ge": "9 Mn (6 at 2.52, 1 at 2.59 and 2 at 2.75 Å) and 2 Ge at 2.86 Å", "B": "6 Mn at 2.12 Å [BMn₆ octahedron]"}, "lowest_mixture_of_other_formulas": [{"formula": "Mn5Ge3", "space_group": "P6_3/mcm", "share_of_atoms": 0.711, "formation_energy_eV_per_atom": -0.193, "structure_is_from": "the Materials Project"}, {"formula": "MnB", "space_group": "Pnma", "share_of_atoms": 0.222, "formation_energy_eV_per_atom": -0.468, "structure_is_from": "the Materials Project"}, {"formula": "Ge", "share_of_atoms": 0.067}], "energy_above_that_mixture_meV_per_atom": 60}, "structure": {"cell": {"a": 7.203, "c": 4.967}, "sites": [["Mn", "4d", "1/3", "2/3", 0], ["Mn", "6g", 0.2382, 0, 0.25], ["Ge", "6g", 0.5979, 0, 0.25], ["B", "2b", 0, 0, 0]], "relaxed_in": "r²SCAN", "before_relaxation": {"source": "a guess, made by putting other elements into another crystal's structure, and relaxing or resizing it with learned potentials", "space_group": "P6_3/mcm", "cell": {"a": 7.194, "c": 5.034}, "sites": [["Mn", "4d", "1/3", "2/3", 0], ["Mn", "6g", 0.2369, 0, 0.25], ["Ge", "6g", 0.5986, 0, 0.25], ["B", "2b", 0, 0, 0]]}}, "notes_on_the_results": {"notes": ["The formation energy is relative to antiferromagnetic δ-Mn (lower in r²SCAN than its usual form), diamond Ge and α-rhombohedral B.", "The relaxed crystal is itself among the listed phases, one built by analogy with a form of V₅Ge₃B."]}, "run_times": {"relaxation_and_ground_state": ["The learned potential PET-OMat, first guess at the structure, which DFT may not use (18 atoms): 6 s on 4 vCPUs (AMD EPYC).", "r²SCAN single point, 2 runs (18 atoms): 14 s (288 k-points, light settings) and 16 s (80 k-points, spin-polarised) on 4 vCPUs (AMD EPYC).", "r²SCAN single point, 18 runs (spin-polarised): from 9 s (18 atoms, 216 k-points, light settings) to 60 s (36 atoms, 144 k-points, light settings) on 16 vCPUs (AMD EPYC), summing to 6.1 min.", "r²SCAN relaxation, 4 runs (spin-polarised): from 18 s (18 atoms, 216 k-points, 6 steps) to 63 s (36 atoms, 108 k-points, 6 steps) on 16 vCPUs (AMD EPYC), summing to 2.9 min.", "r²SCAN single point with band energies (18 atoms, 490 k-points, bands at 104 k-points, spin-polarised): 33 s on 16 vCPUs (AMD EPYC).", "Together these used 2.6 vCPU-hours."]}}